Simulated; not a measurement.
{"formula": "KCuSbBr6", "space_group": "C2", "property": "relaxed structure and formation energy", "method": {"name": "r²SCAN+U+rVV10 (U = 3 eV on Cu)", "program": "dft", "known_error": "On oxides, oxysalts and halides of mono- and divalent Cu in our tests, each left out of the fit of its elements' energies, it missed measured formation enthalpies by 0.02 eV per atom on average. Its competing phases and elements may have used any of our builds. Put on one zero, their energies agreed within 0.13 meV per atom in nine of ten, but about one magnetic run in fifty ended in another state."}, "notes": ["A learned potential took the relaxation's first steps, and DFT finished it. No distortion of lower symmetry was looked for, except any that an order of spins or orbitals brings, so the crystal may be unstable against one.", "The values with spin–orbit coupling rest on a further run, with no atom moved and the spins started along c. All the others leave it out.", "The hull is built from a list of measured and predicted phases of these elements, in the same method. Most of those were relaxed by a learned potential and then loosely by DFT, which in a few left the potential's cell as it was.", "The energies of the metals with a U, and of O₂, F₂ and Cl₂, each have a shift that is fitted to measured formation enthalpies.", "A label such as Br1 counts that element's sites, in the structure's order.", "Our list of phases has no other structure of this formula, so none was compared.", "Its gap is called direct or indirect in the zone of the magnetic cell, which is twice as large as the crystal's primitive cell and folds its bands.", "In our tests on five chlorides and bromides, the gap in r²SCAN with a U was up to 1.5 eV too narrow.", "r²SCAN+U+rVV10 can choose the wrong magnetic order, or give one to a crystal that really has none."], "caution": "Some of these results are doubtful; see the notes after them.", "structure": {"cell": {"a": 7.308, "b": 11.778, "c": 6.869, "beta": 95.51}, "sites": [["K", "2a", 0, 0, 0], ["Cu", "2b", 0, 0.3169, 0.5], ["Sb", "2b", 0, 0.6598, 0.5], ["Br", "4c", 0.1186, 0.4603, 0.7355], ["Br", "4c", 0.1835, 0.8016, 0.7536], ["Br", "4c", 0.1754, 0.1702, 0.6957]], "relaxed_in": "r²SCAN+U+rVV10 (U = 3 eV on Cu)", "before_relaxation": {"source": "a calculated one from the Alexandria database", "space_group": "C2", "cell": {"a": 7.652, "b": 11.859, "c": 7.231, "beta": 97.66}, "sites": [["K", "2a", 0, 0, 0], ["Cu", "2b", 0, 0.3125, 0.5], ["Sb", "2b", 0, 0.6579, 0.5], ["Br", "4c", 0.1115, 0.4555, 0.7305], ["Br", "4c", 0.1743, 0.7975, 0.7534], ["Br", "4c", 0.1841, 0.1664, 0.6759]]}}, "values": {"formation_energy_eV_per_atom": -0.844, "energy_above_hull_meV_per_atom": 61, "band_gap_eV": 0.43, "gap_is_direct": false, "least_direct_gap_eV": 0.53, "density_g_per_cm3": 3.97, "volume_Å3_per_atom": 32.7, "magnetic_order": "antiferromagnetic", "kind_of_order_is_decided_in_this_method": false, "net_moment_μB_per_formula_unit": 0.0, "formation_energy_with_spin_orbit_eV_per_atom": -0.838, "band_gap_with_spin_orbit_eV": 0.4, "dimensions_of_bonding": 3, "is_polar": true, "nearest_neighbours_Å": {"Cu–Br": 2.44, "Sb–Br": 2.68, "K–Br": 3.21}, "neighbours": {"K": "6 Br (2 at 3.21 and 4 at 3.25 Å) [KBr₆ octahedron, angles 79 to 104°]", "Cu": "6 Br (2 at 2.44, 2 at 2.47 and 2 at 3.03 Å) [CuBr₆ octahedron, uneven bonds, angles 83 to 100°]", "Sb": "6 Br (2 at 2.68, 2 at 2.84 and 2 at 2.94 Å) [SbBr₆ octahedron, angles 74 to 103°]", "Br1": "1 Cu at 2.44 Å, 1 Sb at 2.94 Å and 1 K at 3.21 Å", "Br2": "1 Sb at 2.68 Å, 1 Cu at 3.03 Å and 1 K at 3.25 Å", "Br3": "1 Cu at 2.47 Å, 1 Sb at 2.84 Å (Cu–Br–Sb 101°) and 1 K at 3.25 Å"}, "lowest_mixture_of_other_formulas": [{"formula": "K3Sb2Br9", "space_group": "P2_1/c", "share_of_atoms": 0.518, "formation_energy_eV_per_atom": -1.264, "structure_is_by_analogy": true}, {"formula": "CuBr2", "space_group": "C2/m", "share_of_atoms": 0.333, "formation_energy_eV_per_atom": -0.451, "structure_is_from": "the Materials Project"}, {"formula": "SbBr3", "space_group": "P2_1/c", "share_of_atoms": 0.148, "formation_energy_eV_per_atom": -0.669, "structure_is_from": "our own calculations"}], "energy_above_that_mixture_meV_per_atom": 61}, "notes_on_the_results": {"notes": ["The lowest orders that were compared lie within 1 meV per magnetic atom of each other, so in this method the crystal would order only below about 10 K, if at all, unless other pairs of spins couple more strongly.", "Through its 6 Br, Cu shares edges with 3 Sb. Through its 6 Br, Sb shares edges with 3 Cu. That count leaves out K.", "The formation energy is relative to bcc K, Cu's fitted energy, rhombohedral Sb and solid Br₂.", "The SbBr₃ in the mixture lies 6 meV per atom below a measured form, which is in space group Pnma (COD 1534382).", "The magnetic order is undecided, since the lowest states are too close to rank with confidence.", "The gap depends on the order: in r²SCAN+U+rVV10 and on the same k-points, another state, with a net moment of 1.0 μB per formula unit, has a gap that is 0.12 eV narrower.", "Occupations of the d shells' natural orbitals, out of 1 for each spin, with U = 3 eV on Cu: Cu, majority 1.00 × 4, 0.99 and minority 1.00 × 3, 0.99, 0.54.", "The electrons with a U may settle in several states, and this is the lowest that a search found in this cell."]}, "run_times": {"relaxation_and_ground_state": ["The learned potential PET-MAD, first guess at the structure, which DFT may not use (9 atoms): 7 s on 4 vCPUs (AMD EPYC).", "r²SCAN+U+rVV10 single point, 5 runs: from 18 s (9 atoms, 36 k-points, spin-polarised) to 26 s (18 atoms, 8 k-points, spin-polarised, light settings) on 4 vCPUs (Intel Xeon), summing to 1.8 min.", "r²SCAN+U+rVV10 single point, 11 runs (spin-polarised): from 9 s (9 atoms, 96 k-points, light settings) to 26 s (18 atoms, 64 k-points) on 16 vCPUs (Intel Xeon), summing to 3.0 min.", "r²SCAN+U+rVV10 search for the lowest filling of the orbitals, 2 runs (spin-polarised, light settings): 22 s (9 atoms, 8 k-points) and 46 s (18 atoms, 6 k-points) on 4 vCPUs (Intel Xeon).", "r²SCAN+U+rVV10 relaxation (9 atoms, 60 k-points, spin-polarised, 7 steps): 37 s on 16 vCPUs (Intel Xeon).", "r²SCAN+U+rVV10 single point with band energies, 4 runs (18 atoms, spin-polarised): from 22 s (24 k-points, bands at 13 k-points) to 1.9 min (64 k-points, bands at 93 k-points) on 16 vCPUs (Intel Xeon), summing to 3.6 min.", "r²SCAN+U+rVV10+SOC single point with band energies (18 atoms, 24 k-points, bands at 13 k-points): 1.8 min on 16 vCPUs (Intel Xeon).", "Together these used 2.6 vCPU-hours."]}}